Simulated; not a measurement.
{"formula": "GeS2", "space_group": "Fdd2", "property": "Seebeck coefficient against doping and temperature", "of": {"carriers": "holes"}, "method": {"name": "Boltzmann equation at a constant relaxation time, on r²SCAN's bands with spin–orbit coupling and without rVV10", "program": "The DFT code and BoltzTraP2 26.3.1", "known_error": "In our only tests with gaps over 1 eV in r²SCAN, on three oxides and TiCoSb, whose gaps reach 2.2 eV, it fell short of all 14 measured coefficients, typically by a third. Our checks add no k-points between the lines that a note describes, so a value can occasionally be off by several times what they show, above all where many bands cross near an edge, as in a supercell."}, "notes": ["Each mass is that of one parabolic band with as many holes and the same conductivity or Seebeck coefficient.", "The values without an axis are for grains of all orientations side by side.", "While one sign of carrier conducts, the coefficient depends on how the relaxation time changes with energy, and not on its length. The second set of values has scattering in proportion to the density of states, which in doped crystals missed measurements by more, nearly always falling short, and sometimes had the wrong sign.", "Doping only moves the Fermi level in the static crystal's bands, which is crude at 10²¹ per cm³. Phonon drag and polarons are left out, and whether the crystal can be so doped or so heated isn't calculated.", "The remaining notes are on the crystal's structure and ground state.", "The gap in r²SCAN+rVV10 is typically 20 to 30% too narrow, by our tests."], "caution": "Some of these results are doubtful; see the notes after them.", "values": {"net_doping_per_cm3": [1e+18, 1e+19, 1e+20, 1e+21], "seebeck_coefficient_microvolt_per_K": {"300 K": [752, 554, 357, 168], "600 K": [815, 617, 418, 221], "900 K": [847, 648, 450, 251]}, "seebeck_coefficient_with_scattering_by_density_of_states_microvolt_per_K": {"300 K": [712, 514, 318, 144], "600 K": [810, 611, 414, 223], "900 K": [852, 654, 456, 260]}, "seebeck_coefficient_by_axis_microvolt_per_K": {"a": {"300 K": [750, 552, 354, 161], "600 K": [814, 615, 417, 220], "900 K": [853, 654, 456, 259]}, "b": {"300 K": [790, 592, 395, 207], "600 K": [839, 640, 442, 241], "900 K": [855, 657, 458, 257]}, "c": {"300 K": [727, 529, 332, 141], "600 K": [790, 592, 393, 196], "900 K": [826, 627, 429, 231]}}, "conductivity_over_relaxation_time_1e18_per_ohm_m_s": {"300 K": [0.0036, 0.036, 0.35, 3.1], "600 K": [0.0026, 0.026, 0.26, 2.4], "900 K": [0.0022, 0.022, 0.22, 2.1]}, "conductivity_over_relaxation_time_by_axis_1e18_per_ohm_m_s": {"a": {"300 K": [0.0041, 0.041, 0.41, 3.6], "600 K": [0.0029, 0.029, 0.29, 2.7], "900 K": [0.0025, 0.025, 0.25, 2.4]}, "b": {"300 K": [0.0028, 0.028, 0.27, 2.7], "600 K": [0.0026, 0.026, 0.26, 2.6], "900 K": [0.0024, 0.024, 0.24, 2.3]}, "c": {"300 K": [0.0038, 0.038, 0.37, 3.0], "600 K": [0.0022, 0.022, 0.22, 2.0], "900 K": [0.0017, 0.017, 0.17, 1.6]}}, "fermi_level_below_the_valence_band_top_eV": {"300 K": [-0.17, -0.11, -0.05, 0.02], "600 K": [-0.39, -0.27, -0.15, -0.03], "900 K": [-0.63, -0.45, -0.27, -0.08]}, "conductivity_mass_in_electron_masses": {"300 K": [7.9, 7.9, 8.0, 9.1], "600 K": [11, 11, 11, 12], "900 K": [13, 13, 13, 13]}, "seebeck_mass_in_electron_masses": {"300 K": [7.4, 7.4, 7.4, 7.2], "600 K": [6.0, 6.0, 6.0, 5.7], "900 K": [5.1, 5.1, 5.1, 4.9]}, "highest_power_factor_over_relaxation_time_1e10_W_per_m_K2_s": {"300 K": 8.8, "600 K": 12, "900 K": 13}, "doping_at_that_power_factor_per_cm3": {"300 K": 9e+20, "600 K": 1e+21, "900 K": 1e+21}, "seebeck_coefficient_at_that_power_factor_microvolt_per_K": {"300 K": 174, "600 K": 221, "900 K": 251}, "gap_of_these_bands_eV": 2.74}, "structure": {"cell": {"a": 11.762, "b": 22.524, "c": 6.885}, "sites": [["Ge", "8a", 0, 0, 0], ["Ge", "16b", 0.1243, 0.1124, 0.2664], ["S", "16b", 0.0497, 0.4258, 0.3032], ["S", "16b", 0.0595, 0.3716, 0.8175], ["S", "16b", 0.0908, 0.2712, 0.4115]], "relaxed_in": "r²SCAN+rVV10", "starting_structure": "a calculated one from the Materials Project"}, "ground_state": {"method": "r²SCAN+rVV10", "program": "dft", "energy_above_hull_meV_per_atom": 6, "magnetic_order": "none"}, "notes_on_the_results": {"notes": ["The holes are so heavy that they may hop rather than move in bands, which the calculation assumes.", "The bands have a gap of 2.74 eV, against a gap of 2.74 eV without spin–orbit coupling.", "Within 0.3 eV of their top, the valence bands have maxima at a point near k = (1, 1, 0.19) (2 valleys), at the zone-boundary point k = (1, 0, 0) (one valley, in one spin–orbit branch, 0.03 eV lower), at the zone-boundary point k = (0, 1, 0) (one valley, 0.10 eV lower), at the zone-boundary point k = (0.5, 0.5, 0.5) (4 valleys, 0.16 eV lower) and further off at other points. Here k is in the reciprocal axes of the conventional cell. Valleys with a barrier of under 15 meV between them count as one. Where the coupling parts the spins, a valley that is named for a point may lie beside it. Where two bands cross, the interpolation can make the crossing look like a valley.", "The sums count the calculated bands' states within 1.2 eV of the band edges, with BoltzTraP2's limit on the Fermi function's argument (fd._FD_XMAX) set to 60. For the second set, our script finds the mean squared velocity at each energy in bins of 0.005 meV, on up to eight randomly shifted k-meshes.", "BoltzTraP2 interpolated the bands from 563 k-points that symmetry leaves distinct, and misses further points near the edges by about 1 meV. The crystal's lattice planes lie up to 11.3 Å apart, so each k-point near a band edge was put on a line of 16 across the zone, at right angles to those planes. As a check, the sums were repeated with lines of half as many, and with a Fourier series that is smoother from one line to the next, each time with other random shifts. That changes the given tables of Seebeck coefficients and conductivities by 3% or less, with a coefficient's size taken as at least 86 μV/K and at most 500.", "The highest power factor is sought among the dopings of 10¹⁷ to 10²¹ per cm³ that give the coefficient the carriers' own sign, and leave the Fermi level within 0.5 eV of the gap. At 600 and 900 K it is still rising at one of those limits.", "The remaining notes are on the crystal's structure and ground state.", "The crystal's relaxation began in space group Pc with 36 atoms in the primitive cell, and ended within 0.03 Å of the higher symmetry of space group Fdd2.", "The crystal lies 6 meV per atom above another structure of this formula, a measured one (COD 1528803) in space group I-42d."]}, "run_times": {"this_property": ["r²SCAN single point, 2 runs (18 atoms): 14 s (20 k-points) and 30 s (96 k-points) on 4 vCPUs (AMD EPYC).", "r²SCAN single point with band energies, 2 runs (18 atoms, 20 k-points): 13 s (bands at 37 k-points) and 17 s (bands at 55 k-points) on 16 vCPUs (AMD EPYC).", "r²SCAN single point with band energies (18 atoms, 20 k-points, bands at 20 k-points): 24 s on 4 vCPUs (AMD EPYC).", "r²SCAN+SOC single point with band energies, 3 runs (18 atoms, 20 k-points): from 47 s (bands at 27 k-points) to 70 s (bands at 116 k-points) on 16 vCPUs, summing to 2.8 min.", "r²SCAN+SOC single point with band energies, 2 runs (18 atoms, 20 k-points, bands at 223 k-points): 4.7 to 8.6 min each on 16 vCPUs (Intel Xeon).", "BoltzTraP2, band interpolation and Boltzmann transport, 3 runs (18 atoms, 36 bands): from 42 s (305 irreducible k-points) to 48 s (563 irreducible k-points) on 4 vCPUs (AMD EPYC), summing to 2.2 min.", "BoltzTraP2, band interpolation and search for valleys (18 atoms, 36 bands, 123 irreducible k-points): 3 s on 4 vCPUs (Intel Xeon).", "Together these used 4.6 vCPU-hours."]}}